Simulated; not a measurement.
{"formula": "CuAl5Se8", "space_group": "C2", "property": "relaxed structure and formation energy", "method": {"name": "r²SCAN", "program": "dft", "known_error": "On compounds other than oxides and halides in our tests, it missed measured formation enthalpies by 0.06 eV per atom and volumes by 1.6% on average. Its competing phases and elements may have used any of our builds. Put on one zero, their energies agreed within 0.13 meV per atom in nine of ten, but about one magnetic run in fifty ended in another state."}, "notes": ["A learned potential took the relaxation's first steps, and DFT finished it. No distortion of lower symmetry was looked for, except any that an order of spins or orbitals brings, so the crystal may be unstable against one.", "The hull is built from a list of measured and predicted phases of these elements, in the same method. Most of those were relaxed by a learned potential and then loosely by DFT, which in a few left the potential's cell as it was.", "In our tests the cohesive energies of 22 transition metals missed by 0.4 eV per atom on average, and a compound carries its elements' errors in proportion.", "A label such as Al1 counts that element's sites, in the structure's order.", "The formation energy is relative to fcc Cu, fcc Al and trigonal Se.", "r²SCAN puts Cu's and Ag's filled d levels too high, so such a compound's gap is typically 0.6 to 1.1 eV too narrow, and can close."], "structure": {"cell": {"a": 7.825, "b": 10.919, "c": 7.829, "beta": 90.22}, "sites": [["Cu", "2a", 0, 0, 0], ["Al", "2a", 0, 0.5138, 0], ["Al", "2b", 0, 0.502, 0.5], ["Al", "2b", 0, 0.9884, 0.5], ["Al", "4c", 0.2379, 0.7514, 0.2439], ["Se", "4c", 0.0023, 0.3729, 0.2481], ["Se", "4c", 0.0131, 0.8698, 0.7503], ["Se", "4c", 0.2462, 0.1287, 0.4942], ["Se", "4c", 0.2479, 0.1322, 0.0074]], "relaxed_in": "r²SCAN", "before_relaxation": {"source": "a guess, made by putting other elements into another crystal's structure, and relaxing or resizing it with learned potentials", "space_group": "C2", "cell": {"a": 7.829, "b": 10.937, "c": 7.832, "beta": 90.18}, "sites": [["Cu", "2a", 0, 0, 0], ["Al", "2a", 0, 0.5121, 0], ["Al", "2b", 0, 0.5001, 0.5], ["Al", "2b", 0, 0.9894, 0.5], ["Al", "4c", 0.236, 0.751, 0.2437], ["Se", "4c", 0.0016, 0.3714, 0.2479], ["Se", "4c", 0.0142, 0.8702, 0.7497], ["Se", "4c", 0.2477, 0.1282, 0.4943], ["Se", "4c", 0.249, 0.1314, 0.0072]]}}, "values": {"formation_energy_eV_per_atom": -0.935, "energy_above_hull_meV_per_atom": 0, "cohesive_energy_eV_per_atom": 3.94, "band_gap_eV": 1.6, "gap_is_direct": true, "least_direct_gap_eV": 1.6, "density_g_per_cm3": 4.12, "volume_Å3_per_atom": 23.89, "magnetic_order": "none", "dimensions_of_bonding": 3, "is_polar": true, "nearest_neighbours_Å": {"Al–Se": 2.35, "Cu–Se": 2.42}, "neighbours": {"Cu": "4 Se at 2.42 Å [CuSe₄ tetrahedron]", "Al1, Al2, Al3 and Al4": "4 Se at 2.35 to 2.48 Å [AlSe₄ tetrahedron, angles 103 to 114°]", "Se1 and Se3": "3 Al at 2.42 to 2.48 Å", "Se2 and Se4": "2 Al at 2.35 to 2.36 Å and 1 Cu at 2.42 Å"}, "shortest_distances_of_other_pairs_Å": {"Al–Al": 3.72, "Cu–Al": 3.8}, "lowest_mixture_of_other_formulas": [{"formula": "Al2Se3", "space_group": "Cc", "share_of_atoms": 0.714, "formation_energy_eV_per_atom": -1.006, "structure_is_from": "the Materials Project"}, {"formula": "CuAlSe2", "space_group": "I-42d", "share_of_atoms": 0.286, "formation_energy_eV_per_atom": -0.753, "structure_is_from": "the Materials Project"}], "energy_above_that_mixture_meV_per_atom": -1}, "notes_on_the_results": {"notes": ["Through its 4 Se, Cu shares corners with 8 Al. Through their 4 Se, Al1, Al3 and Al4 each share corners with 2 Cu and 6 Al (Al–Se–Al 104 to 111°). Through its 4 Se, Al2 shares corners with 8 Al (Al–Se–Al 105 to 108°).", "Another structure of this formula, one built by analogy with a form of CuIn₅Se₈, in space group P-42m, lies 8 meV per atom above the crystal.", "The relaxed crystal is itself among the listed phases, one built by analogy with a form of CuIn₅Te₈.", "No moments survive from a start with parallel spins.", "The band gap is direct, at Γ. The valence bands are as high at the zone-boundary point k = (0, 0, 0.5), to within 0.01 eV. Here k is in the reciprocal axes of the conventional cell."]}, "run_times": {"relaxation_and_ground_state": ["The learned potential PET-MAD, first guess at the structure, which DFT may not use (14 atoms): 17 s on 4 vCPUs (AMD EPYC).", "r²SCAN single point (14 atoms, 30 k-points, spin-polarised): 35 s on 4 vCPUs (AMD EPYC).", "r²SCAN single point (14 atoms, 128 k-points): 22 s on 16 vCPUs (AMD EPYC).", "r²SCAN relaxation (14 atoms, 30 k-points, 4 steps): 12 s on 16 vCPUs (AMD EPYC).", "r²SCAN single point with band energies, 2 runs (14 atoms, 30 k-points): 11 s (bands at 41 k-points) and 16 s (bands at 76 k-points) on 16 vCPUs (AMD EPYC).", "Together these used 20 vCPU-minutes."]}}